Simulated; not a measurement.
{"formula": "LaPd2AsP", "space_group": "P4/nmm", "property": "electric field gradients and quadrupole couplings", "method": {"name": "r²SCAN", "program": "dft", "known_error": "In our tests on 74 crystals, 83 quadrupole couplings of various elements lay typically 10% from the measured ones, and within 25% four times in five, though small ones can be far off."}, "notes": ["The gradients are for atoms at rest. Vzz is the tensor's principal value of largest size. A coupling is the size of eQVzz/h, for the isotope's tabulated quadrupole moment Q (Stone, IAEA, INDC(NDS)-0833, 2021). A site's number counts its element's sites in the structure's order."], "caution": "Some of these results are doubtful; see the notes after them.", "structure": {"origin_choice": 2, "cell": {"a": 4.392, "c": 9.754}, "sites": [["La", "2c", 0.25, 0.25, 0.2448], ["Pd", "2a", 0.75, 0.25, 0], ["Pd", "2c", 0.25, 0.25, 0.6285], ["As", "2b", 0.75, 0.25, 0.5], ["P", "2c", 0.25, 0.25, 0.8726]], "relaxed_in": "r²SCAN", "starting_structure": "a calculated one from the Open Quantum Materials Database"}, "values": {"sites": {"La": {"Vzz_1e21_V_per_m2": 0.35, "asymmetry": 0.0, "isotope": "139La", "quadrupole_coupling_size_MHz": 1.77, "highest_NQR_line_MHz": 0.379}, "Pd1": {"Vzz_1e21_V_per_m2": null}, "Pd2": {"Vzz_1e21_V_per_m2": null}, "As": {"Vzz_1e21_V_per_m2": -11.6, "asymmetry": 0.0, "Vzz_axis": "along c", "isotope": "75As", "quadrupole_coupling_size_MHz": 87.0, "highest_NQR_line_MHz": 43.5}, "P": {"Vzz_1e21_V_per_m2": 0.6, "asymmetry": 0.0}}}, "ground_state": {"method": "r²SCAN", "program": "dft", "energy_above_hull_meV_per_atom": 32, "magnetic_order": "none"}, "notes_on_the_results": {"notes": ["In 10²¹ V/m², Vzz comes out as +1.45 (asymmetry 0.00) at Pd1 and −3.24 (asymmetry 0.00) at Pd2. That isn't given as a value, since it's what is left of large parts that cancel, on which our codes have disagreed.", "By Löwdin's projections, As's p orbital along the axis of Vzz holds 1.30 electrons, and the two across it 1.12 each on average. These counts move charge from anions to cations, so they compare only between sites with like neighbours, and to about 0.03 electron. In our tests an imbalance of under 0.2 electron followed the gradient poorly.", "At La and P, a coarser mesh of k-points may change the gradient by up to a quarter, or by 0.04 × 10²¹ V/m² where it is small."]}, "run_times": {"this_property": ["r²SCAN single point with electric field gradients (10 atoms, 2,028 k-points): 17 s on 16 vCPUs (AMD EPYC).", "r²SCAN single point with electric field gradients (10 atoms, 968 k-points): 26 s on 4 vCPUs (AMD EPYC).", "r²SCAN single point (10 atoms, 486 k-points): 21 s on 4 vCPUs (AMD EPYC).", "Together these used 7.7 vCPU-minutes."]}}